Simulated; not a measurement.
{"formula": "Mg6NiRh2", "space_group": "P4_2/mnm", "property": "orbital make-up of the electronic states", "method": {"name": "r²SCAN, with Löwdin's projections of the states", "program": "our DFT code", "known_error": "In our tests on 61 crystals, our DFT code and VASP agreed within 0.05 eV on a centre and 1 point on a share nine times in ten, but another choice of orbitals often changes a share by 10 to 60% of itself, and typically moves a centre by 0.1 eV, or by 0.3 for an early metal's d and 0.7 for a metal's p."}, "notes": ["Our DFT code projects the states on free atoms' orbitals, made orthogonal by Löwdin's method, and our own script averages over energy, so counts and shares are approximate.", "A shell's centre is the mean energy of the middle 80% of its filled states, over all its element's atoms, and its marks are the means around their 10% and 90% points. Its count includes its share of the bonds, so a formally empty shell has one too.", "Energies are from the Fermi level, and states are counted down to −12 eV. A shell may have gaps between its marks, so its centre is a mean and needn't be a level. Weight in a distant band can pull a mark far out, and the centre too.", "Densities of states are of both spins, and are converged to about 5%, except beside narrow peaks and in dips. Those at the Fermi level are averaged over about 0.1 eV, so beside a steep edge they take in its tail."], "caution": "Some of these results are doubtful; see the notes after them.", "values": {"filled_shells": {"Ni 3d": {"electrons_per_atom": 9.2, "centre_eV": -1.61, "lower_mark_eV": -2.6, "upper_mark_eV": -0.9}, "Rh 4d": {"electrons_per_atom": 9.0, "centre_eV": -2.14, "lower_mark_eV": -3.3, "upper_mark_eV": -1.1}}, "states_at_the_fermi_level_per_eV_per_atom": 0.49, "mean_states_per_eV_per_atom_in_ranges_from_the_fermi_level": {"−1.5 to 0 eV": 0.81, "−0.3 to 0 eV": 0.43, "0 to 0.3 eV": 0.44, "0 to 1.5 eV": 0.35}, "shares_at_the_fermi_level_percent": {"Rh 4d": 24, "Ni 3d": 16, "the rest": 60}, "states_at_the_fermi_level_per_eV_per_atom_of_its_element": {"Ni 3d": 0.73, "Rh 4d": 0.53}}, "structure": {"cell": {"a": 8.259, "c": 4.343}, "sites": [["Mg", "4f", 0.3763, 0.3763, 0], ["Mg", "8i", 0.0317, 0.3093, 0], ["Ni", "2a", 0, 0, 0], ["Rh", "4g", 0.2971, 0.7029, 0]], "relaxed_in": "r²SCAN", "starting_structure": "a calculated one from the Alexandria database"}, "ground_state": {"method": "r²SCAN", "program": "our DFT code", "energy_above_hull_meV_per_atom": 33, "magnetic_order": "none"}, "notes_on_the_results": {"notes": ["Within 1.5 eV of the Fermi level the density of states, per eV and atom and averaged over about 0.1 eV, is highest (2.46) at −1.45 eV. It stays above half of that from −2.33 to −1.23 eV, which reaches beyond those 1.5 eV. Within 1.5 eV of the Fermi level it is lowest (0.27) at +0.85 eV.", "The rest of the states lies in shells that aren't named, such as most elements' outer s, or in no orbital, as between the atoms. At the Fermi level it is so large that the named shells are a poor description. Most metals' empty p shells aren't projected on, so their neighbours' counts and shares take in part of that weight."]}, "run_times": {"this_property": ["Our DFT code, r²SCAN single point with density of states (18 atoms, 200 k-points, 960-point k-mesh for the density of states): 25 s on 16 vCPUs (AMD EPYC)."]}}